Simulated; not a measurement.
{"formula": "MnGa2S4", "space_group": "I-4", "property": "effective masses", "method": {"name": "r²SCAN without spin–orbit coupling or phonons, as the bare bands' conductivity masses, averaged over each edge's carriers at 300 K", "program": "The DFT code and BoltzTraP2 26.3.1", "known_error": "We have no test on magnets, whose masses depend strongly on the functional."}, "notes": ["A carrier's mass is the harmonic mean over directions.", "The distance to the next band is the least at one k-point, among the states within 0.1 eV of the edge.", "The masses are averaged over magnetic domains.", "The moments are held in their order, which a real crystal may have lost at 300 K. Another order, even of nearly the same energy, can halve or double a heavy mass.", "The remaining notes are on the crystal's structure and ground state.", "r²SCAN can choose the wrong magnetic order, or give one to a crystal that really has none."], "caution": "Some of these results are doubtful; see the notes after them.", "structure": {"cell": {"a": 5.458, "c": 10.278}, "sites": [["Mn", "2a", 0, 0, 0], ["Ga", "2b", 0, 0, 0.5], ["Ga", "2c", 0, 0.5, 0.25], ["S", "8g", 0.2393, 0.24, 0.369]], "relaxed_in": "r²SCAN", "starting_structure": "a calculated one from the Materials Project"}, "values": {"electron_mass_mₑ": 2.8, "electron_masses_by_direction_mₑ": {"in the ab plane": 2.3, "along c": 4.5}, "electron_density_of_states_mass_mₑ": 2.6, "effective_density_of_conduction_states_at_300_K_per_cm3": 1e+20, "distance_to_the_next_conduction_band_of_its_spin_eV": 0.08, "hole_mass_mₑ": 2.6, "hole_masses_by_direction_mₑ": {"in the ab plane": 2.6, "along c": 2.4}, "hole_density_of_states_mass_mₑ": 3.8, "effective_density_of_valence_states_at_300_K_per_cm3": 1.9e+20, "distance_to_the_next_valence_band_of_its_spin_eV": 0.11}, "ground_state": {"method": "r²SCAN", "program": "dft", "energy_above_hull_meV_per_atom": 0, "magnetic_order": "antiferromagnetic"}, "notes_on_the_results": {"notes": ["HSE06 puts a band edge in another valley, so the masses may differ from these.", "The magnetic cell is twice as large as the crystal's primitive cell. That folds the bands, so the next band can be the same one, brought from another wavevector.", "The remaining notes are on the crystal's structure and ground state.", "Without a U, the gap in r²SCAN of a compound with moments on an open d shell can be several times too narrow."]}, "run_times": {"this_property": ["r²SCAN single point with band energies, 5 runs (14 atoms, 128 k-points, spin-polarised): from 53 s (bands at 100 k-points) to 2.7 min (bands at 273 k-points) on 16 vCPUs, summing to 8.1 min.", "BoltzTraP2, band interpolation and Boltzmann transport (14 atoms, 14 bands, 632 irreducible k-points): 10 s on 4 vCPUs (Intel Xeon).", "Together these used 2.2 vCPU-hours."]}}